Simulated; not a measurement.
{"formula": "CaGa2I8", "space_group": "C2/m", "property": "electric field gradients and quadrupole couplings", "method": {"name": "r²SCAN+rVV10", "program": "dft", "known_error": "In our tests on 74 crystals, 83 quadrupole couplings of various elements lay typically 10% from the measured ones, and within 25% four times in five, though small ones can be far off."}, "notes": ["The gradients are for atoms at rest. Vzz is the tensor's principal value of largest size. A coupling is the size of eQVzz/h, for the isotope's tabulated quadrupole moment Q (Stone, IAEA, INDC(NDS)-0833, 2021). A site's number counts its element's sites in the structure's order.", "Spin–orbit coupling is left out, which can move the gradients at and beside I. In our tests it moved some heavy elements' by next to nothing, and Bi's in Bi₂Se₃ by over half.", "The remaining notes are on the crystal's structure and ground state.", "The gap of a halide in r²SCAN+rVV10 is typically 25 to 35% too narrow, by our tests.", "With spin–orbit coupling a gap in r²SCAN+rVV10 is usually too narrow, so it needn't be nearer the real one than the gap without."], "structure": {"cell": {"a": 13.58, "b": 10.096, "c": 6.968, "beta": 97.17}, "sites": [["Ca", "2a", 0, 0, 0], ["Ga", "4i", 0.1998, 0, 0.6535], ["I", "4i", 0.1971, 0, 0.2828], ["I", "4i", 0.3803, 0, 0.7932], ["I", "8j", 0.1041, 0.2041, 0.7575]], "relaxed_in": "r²SCAN+rVV10", "starting_structure": "a calculated one from the Open Quantum Materials Database"}, "values": {"sites": {"Ca": {"Vzz_1e21_V_per_m2": -0.45, "asymmetry": 0.17, "isotope": "43Ca", "quadrupole_coupling_size_MHz": 0.447, "highest_NQR_line_MHz": 0.096}, "Ga": {"Vzz_1e21_V_per_m2": -2.79, "asymmetry": 0.03, "isotope": "69Ga", "quadrupole_coupling_size_MHz": 11.5, "highest_NQR_line_MHz": 5.77}, "I1": {"Vzz_1e21_V_per_m2": 55.6, "asymmetry": 0.24, "Vzz_axis": "along c (towards a neighbouring Ga)", "isotope": "127I", "quadrupole_coupling_size_MHz": 925, "highest_NQR_line_MHz": 275}, "I2": {"Vzz_1e21_V_per_m2": 67.9, "asymmetry": 0.02, "Vzz_axis": "towards a neighbouring Ga", "isotope": "127I", "quadrupole_coupling_size_MHz": 1130, "highest_NQR_line_MHz": 339}, "I3": {"Vzz_1e21_V_per_m2": 53.4, "asymmetry": 0.4, "Vzz_axis": "towards a neighbouring Ga", "isotope": "127I", "quadrupole_coupling_size_MHz": 888, "highest_NQR_line_MHz": 259}}}, "ground_state": {"method": "r²SCAN+rVV10", "program": "dft", "energy_above_hull_meV_per_atom": 9, "magnetic_order": "none"}, "notes_on_the_results": {"notes": ["By Löwdin's projections, I1's p orbital along the axis of Vzz holds 1.48 electrons, and the two across it 1.88 each on average; I2's p orbital along the axis of Vzz holds 1.43 electrons, and the two across it 1.91 each on average; I3's p orbital along the axis of Vzz holds 1.48 electrons, and the two across it 1.86 each on average. These counts move charge from anions to cations, so they compare only between sites with like neighbours, and to about 0.03 electron. In our tests such counts followed large changes of a gradient, but not always those of about 10%."]}, "run_times": {"this_property": ["r²SCAN+rVV10 single point with electric field gradients (11 atoms, 90 k-points): 21 s on 16 vCPUs (Intel Xeon).", "r²SCAN+rVV10 single point (11 atoms, 90 k-points): 24 s on 16 vCPUs (Intel Xeon).", "Together these used 12 vCPU-minutes."]}}